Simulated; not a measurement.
{"property": "capture of carriers at a defect's level", "host": "germanium", "formula": "Ge", "space_group": "Fd-3m", "defect": "P on a site of Ge next to Sb on a site of Ge", "symbol": "P_Ge–Sb_Ge", "level": "(+2/+1)", "series": ["Capture at the levels of P_Ge–Sb_Ge in germanium", "Capture at the (+2/+1) level of P_Ge in germanium, alone and with a neighbouring defect", "Capture at the (+2/+1) level of Sb_Ge in germanium, alone and with a neighbouring defect"], "method": "Every value is calculated by DFT, and not measured, in our plane-wave PAW DFT code. Each is under its method's name: the screened hybrid HSE06; DD-r²SCAN, which is r²SCAN with a share of 1/ε∞ = 0.065 of unscreened exact exchange; the middle-range hybrid HISS; or plain r²SCAN, whose gap is too narrow. The cell has 216 sites, on the measured lattice (at 298 K, doi:10.1107/S0021889875010965), with a shifted 2×2×2 k-mesh and smooth cutoffs centred on 360 eV (HSE06 and HISS) and 390 eV (DD-r²SCAN and r²SCAN). The defect's runs and the band edges take large frozen cores for Ge. Each charge's start came from a search of many sites, shapes and spins in r²SCAN and HSE06, on an earlier build. HSE06 relaxed those starts. To find two states that a downhill path joins, one charge's structure is then given the other charge and relaxed. Each method relaxed both states at those spins, and followed each along the line through the minima, with closed shells kept unpolarised. Lower electronic states were searched for at both minima's structures, and not at the other points. The points take a looser SCF tolerance than the default, which moved a test's energy by under 0.2 meV. Where the carrier leaves its orbital on the defect, the difference of the two curves is extended as a straight line. Levels have Kumagai and Oba's correction (Phys. Rev. B 89, 195205), and count from that method's own band edges. Cross-sections follow Alkauskas, Yan and Van de Walle (Phys. Rev. B 90, 075202), on each method's anharmonic curves. All take HSE06's electron–phonon coupling with the bands within 26 meV of the edge, uncorrected for the cell's charge, and a point charge's Sommerfeld factor at HSE06's harmonic mean mass. That analysis is by our own code. There is no spin–orbit coupling, dispersion term, vibrational entropy or narrowing of the gap by vibrations.", "lab_check": {"result": "This kind missed most of the marks that were set before it was compared with measurements. Only its levels passed. The figures are HSE06's, mostly for Si, Ge and GaN, and no gate oxide or silicon nitride was checked.", "levels": "Passed in HSE06 and DD-r²SCAN, and missed in the other two. 55 of 57 were found, and missed by 0.13 eV on average (10% of the gap), and by up to 0.67. DD-r²SCAN's missed by 0.13, HISS's by 0.18 and r²SCAN's by 0.28. Differences within a host missed by 0.14 eV, which is 90% of their mean size, though those over 0.2 eV had the right sign in 93% of pairs. The only three in oxides (Ga₂O₃ and ZnO) were all about 0.4 eV too shallow (34 to 71% of their depth). HSE06's gaps of GaN and AlN are 8% too narrow, and the other hybrids' 5 to 16% too wide. Oxides' gaps may be further off.", "relaxation_energies": "Missed. 20 were too large by 0.17 eV on average (53% of the measured mean), as an offset and not a factor, and the other hybrids' were larger still. In GaN about 0.07 eV of that comes from how the measured ones are defined. Changes within a host were good to 28%, and those over 0.1 eV had the right sign in 96% of pairs. Ten phonon energies were 37% too low, largely as they leave out the ions beyond the cell.", "light": "Missed. All 16 energies were too low, by 0.45 eV on average (17%; DD-r²SCAN's missed by 12% and HISS's by 11%) and by up to 1.3 in ZnO, though changes over 0.2 eV within a host all had the right sign. Ten widths in GaN were within 11% on average, but their order was unreliable.", "cross_sections": "Missed badly. 30 of 44 got a value. The 16 that release under three times their relaxation energy were off by a median factor of 10, and by up to 10⁵. The other 14 were off by a median factor of about 6,000, and by up to 10¹⁰ or more, nearly all too low, as were all 7 at attractive centres.", "barriers": "Missed. The cross-sections' own had a value for only 11, which missed by 0.02 eV on average, or as much as their size. Of the 16 classical barriers on the curves, 8 were under 0.1 eV, and the rest were 0.12 to 2.3 eV. So a high barrier or a small cross-section here doesn't show that the real capture is slow."}, "known_error": "A random sample, of 69 levels of 25 defects, was repeated in HSE06 in a cell about twice as large, at one k-point. In gaps over 2 eV the levels moved by 0.3% of the gap on average, the relaxation energies by 1.5% of their mean and the barriers by 5% of theirs. In narrower gaps those were 1.3%, 7% and 27%, the last mostly in a few cases. Cross-sections typically moved under twofold, but at worst by over 10⁵ (in Ge). By the later, fuller set of those repeats, about one in nine distances between the minima, and one in seven Huang–Rhys factors, moved by 10% or more. Searching 26 crossings in all coordinates changed their barriers by about 20% of their mean, and lowered 5 by over 0.1 eV. In a small cell, VASP's HSE06 repeated 172 sums of the two relaxation energies to 0.3% of their mean in the wider gaps, and to 0.5% in the narrower. In one more it ended in another electronic state, and was 55% higher. A barrier that rests on an extended curve is rough. Searching 61 defects again, with three times the random moves, found a lower state at 7 of their 183 stable charges (4%).", "definitions": "Q is the mass-weighted distance along the straight line from the higher charge's minimum (x = 0) to the lower's (x = 1). A charge's relaxation energy is its energy at the other's structure above its own minimum. Its phonon energy is from the cell's curvature along Q about that minimum, and its Huang–Rhys factor counts the phonons in its relaxation. A barrier on the curves is the least classical energy at which the two states meet, with the carrier at its band's edge. Tunnelling or a crossing off the line can make a real activation energy far lower, and a repulsive centre's field adds to it. Marcus's is (released − λ)²/4λ, for the mean relaxation energy λ, where the two are within twofold. A capture is inverted if it releases more than the final charge's relaxation energy. Light's energies are vertical ones, between the level and that band's edge. They're given where they lie in the gap and both charges keep the carrier on the defect, and don't show that it glows. A width is at half height, for a Gaussian. It takes one vibration along the line for all those in the cell, and so is narrower than they would give wherever soft and stiff ones both take part. A cross-section is for direct capture by many phonons alone, into one final structure, and is the coefficient over √(3kT/m), with the density-of-states mass. It leaves out capture through excited or hydrogen-like states, other vibrations, Auger capture and light, so a real one can be far larger. The carrier is taken to be in its band, though many oxides trap holes by themselves. A host's atom between the sites, with an empty site beside it, has sometimes just swung aside by about 1 Å, with its bonds whole. A small v is a vacancy.", "notes_with_values_in_HSE06_unless_they_name_another_method": ["Some of these results are doubtful; see the notes after them."], "band_gap_eV": {"HSE06": 0.79, "DD-r²SCAN": 0.7, "HISS": 1.06, "r²SCAN": 0.45}, "level_above_valence_band_eV": {"HSE06": 0.48, "DD-r²SCAN": 0.38, "HISS": 0.65}, "distance_between_the_minima_u½Å": {"HSE06": 2.58, "DD-r²SCAN": 2.59, "HISS": 2.67}, "longest_move_of_an_atom_Å": {"HSE06": 0.21, "DD-r²SCAN": 0.23, "HISS": 0.23}, "states": [{"charge": 2, "net_spin_μB": 0, "structure_in_HSE06": "One Sb lies on a 4-fold site of Ge, with 1 P at 2.55 Å and 3 Ge at 2.64 Å. One P lies on a 4-fold site of Ge, with 3 Ge at 2.42 Å and 1 Sb at 2.55 Å. Those two atoms are 2.55 Å apart.", "relaxation_energy_eV": {"HSE06": 0.26, "DD-r²SCAN": 0.26, "HISS": 0.34}, "phonon_energy_meV": {"HSE06": 20, "DD-r²SCAN": 20, "HISS": 22}, "Huang_Rhys_factor": {"HSE06": 13.0, "DD-r²SCAN": 13.0, "HISS": 16.0}}, {"charge": 1, "net_spin_μB": 1, "structure_in_HSE06": "One Sb lies on a 4-fold site of Ge, with 3 Ge at 2.62 Å and 1 P at 2.77 Å. One P lies 0.34 Å from a 4-fold site of Ge, with 3 Ge at 2.36 Å and 1 Sb at 2.77 Å. Those two atoms are 2.77 Å apart.", "relaxation_is_a_rough_one_from_an_extended_curve_in": "HSE06, DD-r²SCAN and HISS", "relaxation_energy_eV": {"HSE06": 0.16, "DD-r²SCAN": 0.2, "HISS": 0.21}, "phonon_energy_meV": {"HSE06": 14, "DD-r²SCAN": 14, "HISS": 17}, "Huang_Rhys_factor": {"HSE06": 11.0, "DD-r²SCAN": 14.0, "HISS": 13.0}}], "electron_capture": {"reaction": "P_Ge–Sb_Ge(+2) + e⁻ → P_Ge–Sb_Ge(+1)", "centre": "attractive", "energy_released_eV": {"HSE06": 0.31, "DD-r²SCAN": 0.32, "HISS": 0.41}, "barrier_rests_on_an_extended_curve_in": "HSE06, DD-r²SCAN and HISS", "barrier_on_the_curves_eV": {"HSE06": 0.05, "DD-r²SCAN": 0.02, "HISS": 0.08}, "Marcus's_barrier_eV": {"HSE06": 0.01, "DD-r²SCAN": 0.01, "HISS": 0.02}, "absorbed_light_that_frees_the_carrier_eV": {"HSE06": 0.57, "DD-r²SCAN": 0.59, "HISS": 0.76}, "doubts_on_the_cross_section": "A value over 2.0e-13 cm² passes what s-wave scattering allows at 300 K, so it only shows that the capture is very fast.", "direct_multiphonon_cross_section_at_300_K_cm²": {"HSE06": 3e-13, "DD-r²SCAN": 4.8e-13, "HISS": 1.1e-13}, "its_range_among_the_hybrids_in_decades": 0.6, "in_HSE06": {"coupling_eV_per_u½Å": 0.043, "coupling_taken_at": "P_Ge–Sb_Ge(+1)", "Sommerfeld_factor_at_300_K": 7.4, "coefficient_at_300_K_cm³_per_s": 7.6e-06, "cross_section_cm²": {"150 K": 2.9e-13, "450 K": 2.7e-13}, "its_activation_energy_near_300_K_eV": 0.0}}, "hole_capture": {"reaction": "P_Ge–Sb_Ge(+1) + h⁺ → P_Ge–Sb_Ge(+2)", "centre": "repulsive", "energy_released_eV": {"HSE06": 0.48, "DD-r²SCAN": 0.38, "HISS": 0.65}, "barrier_rests_on_an_extended_curve_in": "DD-r²SCAN", "barrier_on_the_curves_eV": {"HSE06": 0.04, "DD-r²SCAN": 0.01, "HISS": 0.06}, "Marcus's_barrier_eV": {"HSE06": 0.09, "DD-r²SCAN": 0.02, "HISS": 0.12}, "emitted_light_eV": {"HSE06": 0.22, "DD-r²SCAN": 0.12, "HISS": 0.31}, "its_width_at_0_K_eV": {"HSE06": 0.17, "HISS": 0.2}, "direct_multiphonon_cross_section_at_300_K_cm²": {"HSE06": 3.3e-18, "HISS": 1.8e-18}, "its_range_among_the_hybrids_in_decades": 0.3, "in_HSE06": {"coupling_eV_per_u½Å": 0.0023, "coupling_taken_at": "P_Ge–Sb_Ge(+1)", "Sommerfeld_factor_at_300_K": 0.24, "coefficient_at_300_K_cm³_per_s": 6.1e-11, "cross_section_cm²": {"150 K": 1.2e-18, "450 K": 4.4e-18}, "its_activation_energy_near_300_K_eV": 0.03}}, "agreement_between_methods": {"the_level_lies": {"in the gap's upper half": "HSE06, DD-r²SCAN and HISS"}, "the_lower_barrier_on_the_curves_is": {"neither, within 0.05 eV or both too high": "HSE06, DD-r²SCAN and HISS"}, "the_electron's_capture_is": {"inverted": "HSE06, DD-r²SCAN and HISS"}, "the_hole's_capture_is": {"inverted": "HSE06, DD-r²SCAN and HISS"}, "range_of_λ_among_the_hybrids_as_percent_of_its_mean": 28}, "atoms_in_HSE06": {"orbital_that_takes_the_carrier": "By Löwdin's projections at x = 0.5 and one k-point, which can make like atoms differ, it has 22% on Sb1 (mostly p) and 20% on P1 (mostly p), and 15% on the half of the atoms that is furthest from the defect.", "bonds_and_near_distances_that_change_most_Å_from_+2_to_+1": ["Sb1–P1 2.554 → 2.773", "Ge3–P1 2.420 → 2.365", "Ge2–P1 2.420 → 2.365", "Ge1–P1 2.420 → 2.365", "Ge8–Ge1 2.460 → 2.434", "Ge2–Ge7 2.460 → 2.435"], "columns": "atom | place at x = 0, in Å from the defect's middle | move to x = 1, in Å | moments at x = 0 and 1, in μB", "nearest_atoms": ["Sb1 | -0.74 0.74 -0.74 | 0.00 0.00 0.00 | 0.00 0.21", "P1 | 0.74 -0.74 0.74 | 0.12 -0.12 0.12 | 0.00 0.25", "Ge1 | -0.74 -2.09 2.09 | 0.05 -0.03 0.03 | 0.00 0.02", "Ge2 | 2.09 0.74 2.09 | 0.03 -0.05 0.03 | 0.00 0.02", "Ge3 | 2.09 -2.09 -0.74 | 0.03 -0.03 0.05 | 0.00 0.02", "Ge4 | 0.79 2.26 -2.26 | -0.07 0.01 -0.01 | 0.00 0.04", "Ge5 | -2.26 -0.79 -2.26 | -0.01 0.07 -0.01 | 0.00 0.04", "Ge6 | -2.26 2.26 0.79 | -0.01 0.01 -0.07 | 0.00 0.04", "Ge7 | 3.50 -0.70 3.50 | 0.03 -0.01 0.03 | 0.00 0.01", "Ge8 | 0.70 -3.50 3.50 | 0.01 -0.03 0.03 | 0.00 0.01"]}, "curves_in_HSE06": {"columns": "x | Q in u½Å | the cell's energy in eV above its own minimum, of P_Ge–Sb_Ge(+2) | of P_Ge–Sb_Ge(+1). Brackets mark a point that the curve leaves out, as one charge's electrons are changing their state there or before it, and a dash one that wasn't obtained.", "points": ["-2.32 | -5.99 | 2.659 | (2.725)", "-1.82 | -4.69 | 1.449 | (1.523)", "-1.28 | -3.32 | 0.644 | (0.724)", "-0.70 | -1.80 | 0.168 | (0.247)", "0.00 | 0.00 | 0.000 | (0.055)", "0.25 | 0.65 | 0.018 | (0.045)", "0.50 | 1.29 | 0.071 | 0.036", "0.75 | 1.94 | 0.153 | 0.010", "1.00 | 2.58 | 0.262 | 0.000", "1.96 | 5.05 | 0.871 | 0.155", "2.89 | 7.47 | (1.587) | 0.580", "4.02 | 10.37 | (2.279) | 1.352", "5.41 | 13.96 | – | 2.366"]}, "host_crystal": {"primitive_cell_Å": ["0.0000 2.8289 -2.8289", "-2.8285 -2.8288 0.0000", "0.0000 2.8289 2.8289"], "supercell_matrix": [[3, 6, 3], [3, 0, 3], [3, 0, -3]], "nearest_image_Å": 17, "means_over_directions_in_HSE06": {"optical_permittivity": 15.36, "static_permittivity": 15.4}, "masses_of_one_band_and_valley_in_HSE06": {"electron": {"density_of_states": 0.21, "harmonic_mean": 0.12}, "hole": {"density_of_states": 0.39, "harmonic_mean": 0.077}}}, "notes_on_the_results": {"notes_with_values_in_HSE06_unless_they_name_another_method": ["P_Ge–Sb_Ge(+1) is never the lowest charge (a negative U), by at least 0.09 eV: +2 and 0 are equal at 0.40 eV from the valence band's edge.", "In the search for starts this pair at +2 and +1 lay above its separated parts at every Fermi level, so there it isn't bound, and would last only while they can't move.", "In r²SCAN a carrier spread over the cell on relaxing, so there are no values."]}, "run_times": ["HSE06 relaxation and search for lower electronic states in our DFT code, 3 runs (216 atoms): 32 to 48 s each on one H100.", "HSE06 in our DFT code: both charges' relaxations, the points of both curves, and the searches for lower electronic states (216 atoms): 409 s on one H100.", "HSE06 relaxation of the perfect supercell, and band edges in the primitive cell, in our DFT code (216 atoms): 15 s on one H100.", "HSE06 electron–phonon couplings with the band edges in our DFT code (216 atoms): 186 s on one H100.", "DD-r²SCAN in our DFT code: both charges' relaxations, the points of both curves, and the searches for lower electronic states (216 atoms): 658 s on one H100.", "DD-r²SCAN relaxation of the perfect supercell, and band edges in the primitive cell, in our DFT code (216 atoms): 21 s on one H200.", "HISS in our DFT code: both charges' relaxations, the points of both curves, and the searches for lower electronic states (216 atoms): 508 s on one H100.", "HISS relaxation of the perfect supercell, and band edges in the primitive cell, in our DFT code (216 atoms): 36 s on one H200.", "r²SCAN in our DFT code: both charges' relaxations, the points of both curves, and the searches for lower electronic states (216 atoms): 3,733 s on 32 vCPUs (Intel Xeon 6975P-C).", "r²SCAN relaxation of the perfect supercell, and band edges in the primitive cell, in our DFT code (216 atoms): 46 s on 32 vCPUs (AMD EPYC)."]}